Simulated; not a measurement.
{"formula": "CaMnCoP2", "space_group": "I-4m2", "property": "plasma frequency and Fermi velocity", "method": {"name": "r²SCAN", "program": "The DFT code and BoltzTraP2 26.3.1", "known_error": "In our tests on 28 metals, its plasma frequencies missed the measured ones by 13% in the median and were mostly too high, most of all in the magnets Fe and FeSn, at 1.7 and 2.6 times the measured."}, "notes": ["BoltzTraP2 interpolated the bands from 210 irreducible k-points. The sums over the Fermi surface are at 300 K, without spin–orbit coupling. The plasma frequency is Drude's, unscreened. All electrons are taken to have one mean free path λ, which isn't calculated. Correlations that make electrons heavier are left out.", "These are the figures of the magnetic order that is given, and can change much with that order.", "The remaining notes are on the crystal's structure and ground state.", "r²SCAN puts the magnetic metals Cr, Fe and Co too low in energy beside many of their compounds, so one that has been made can seem unstable, most of all where that element is among its competing phases.", "r²SCAN can give a metal moments that are too large, or that the real one lacks, and can choose the wrong order."], "values": {"plasma_frequency_eV": 2.91, "rms_fermi_velocity_1e5_m_per_s": 4.02, "resistivity_times_mean_free_path_1e-16_ohm_m2": 25.8, "lowest_plasma_frequency_eV": 2.83, "highest_plasma_frequency_eV": 2.95, "resistivity_times_mean_free_path_along_best_axis_1e-16_ohm_m2": 25.3, "resistivity_times_mean_free_path_along_worst_axis_1e-16_ohm_m2": 26.1, "spin_polarisation_of_current_percent": 82}, "structure": {"cell": {"a": 3.782, "c": 11.282}, "sites": [["Ca", "2a", 0, 0, 0], ["Mn", "2c", 0, 0.5, 0.25], ["Co", "2d", 0, 0.5, 0.75], ["P", "4e", 0, 0, 0.362]], "relaxed_in": "r²SCAN", "starting_structure": "a calculated one from the Open Quantum Materials Database"}, "ground_state": {"method": "r²SCAN", "program": "dft", "energy_above_hull_meV_per_atom": 99, "magnetic_order": "ferrimagnetic"}, "notes_on_the_results": {"notes": ["The plasma frequency is 2.95 eV in the ab plane and 2.83 along c, with a root mean square of 2.91.", "The resistivity times λ is 26.1 × 10⁻¹⁶ Ω m² in the ab plane and 25.3 along c, with a harmonic mean of 25.8.", "The mean plasma frequency is 2.78 eV for the majority spin and 0.87 eV for the minority spin, which add in squares. In these sums the two spins have 0.20 and 0.12 states per eV and atom, with root-mean-square velocities of 4.84 and 1.97 × 10⁵ m/s. With one relaxation time, the current's spin polarisation is 82%, in favour of the majority spin."]}, "run_times": {"this_property": ["r²SCAN single point with band energies (5 atoms, 972 k-points, bands at 89 k-points, spin-polarised): 33 s on 4 vCPUs (AMD EPYC).", "r²SCAN single point with band energies, 2 runs (5 atoms, 972 k-points, spin-polarised): 11 s (bands at 210 k-points) and 17 s (bands at 320 k-points) on 16 vCPUs (AMD EPYC).", "BoltzTraP2, band interpolation and Boltzmann transport, 2 runs (5 atoms, 9 bands): 7 s (89 irreducible k-points) and 8 s (210 irreducible k-points) on 4 vCPUs (AMD EPYC).", "Together these used 11 vCPU-minutes."]}}